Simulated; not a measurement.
{"property": "adsorption energy", "adsorbate": "hexyne", "adsorbate_name": "3-hexyne", "adsorbate_formula": "C6H10", "surface": "Ru(0001), with a full layer of H in fcc hollows", "series": ["Adsorption of hexyne on Ru(0001), changing how the surface is ended"], "definition": "The energy of the slab with one adsorbate, less those of the relaxed clean slab and the free adsorbate, so that a negative one means binding. It has no zero-point, thermal or spin–orbit term.", "method": "Plane-wave PAW DFT, with a dipole correction and Gaussian smearing of 0.2 eV, extrapolated to none. r²SCAN+rVV10 relaxed the slabs at a cutoff of 570 eV with a shifted 2×2 mesh, and their energies are single points with a shifted 3×3 mesh. rev-vdW-DF2 and vdW-DF2 each relaxed the lowest structure and its references again, with no search of its own (so a looser form may be lower in it) and with the slab scaled to its own lattice, at 510 eV (570 for vdW-DF2). The free adsorbate is in a box, at Γ with 0.01 eV of smearing, relaxed from a conformer that the learned potential OrbMol chose. The DFT code's cutoffs are the middle of a smooth edge, and its single points have its search for lower electronic states. The slab's runs have no spin.", "slab": "The slab was cut from the bulk crystal, with 4 atomic layers. The lowest 2 are held at the bulk's places. Its cell has 64 Ru and 16 H, and one adsorbate on one side, which is 0.99 per nm².", "search": "The learned potential PET-MAD with D3 and another learned potential proposed poses from 240 starts and 48 further moves. DFT took a few steps in 10 trials, and went on to relax 4. The search was for the whole molecule, and didn't look for its reactions, whose products may lie much lower. Starts were put in contact, so a barrier may lie between the gas and a structure here.", "known_errors": "This sort of face wasn't checked against measurements. On others r²SCAN+rVV10 mostly bound small adsorbates too strongly, with mean errors of 23% for atoms, radicals and CO on bare metals, 31% for other molecules there and 41% on bare conducting compounds. Against the RPA on its own structures, on Cu, Ru, Mo and TiN, r²SCAN+rVV10 bound molecules more strongly by 0.42 eV on average (44%, in 38 cases), and atoms and radicals by 0.45 eV (12%, in 17). rev-vdW-DF2 did so by 21% and 13%. In 70 random cases, two searches that were at least as thorough as this one differed by over 0.05 eV in five (by up to 1.2 eV, or about 50%), and in a sixth only one of them found a minimum with the molecule whole. So a lower structure is missed in a few per cent or more. In 25 cases, 1.3 to 2 times the area moved the energy by 0.02 eV on average (1%), and 0.19 at most. On ten metallic faces two more held layers moved CO's and O's energies by 0.06 eV on average (2%), and by 0.13 at most.", "adsorption_energy_eV": {"r²SCAN+rVV10": -1.37, "rev-vdW-DF2": -1.21, "vdW-DF2": -0.11}, "agreement": "The 3 functionals agree on the sign. They span 1.26 eV, or 92% of r²SCAN+rVV10's value.", "lower_product_from_another_start": {"about": "So in r²SCAN+rVV10 the whole adsorbate is at best metastable. The barrier to this wasn't calculated and may be high, and other products may lie lower.", "binding": "It has become C6H12 (with H2 from the slab, bonded to the surface's Ru). Within the slab 6 Ru–H bonds opened.", "energy_from_the_same_zero_eV": {"r²SCAN+rVV10": -1.51, "rev-vdW-DF2": -1.38, "vdW-DF2": -0.82}}, "in_r²SCAN+rVV10": {"geometry": {"about": "A bond here is a distance within 0.4 Å of the sum of two covalent radii, or 0.3 Å with H.", "binding": "2 of its C are each bonded to 2 Ru of the surface. Within the slab 3 Ru–H bonds formed.", "bonds_to_the_surface": {"adsorbate C (which had bonds to 2 C) to surface Ru (which had 3 H among its neighbours)": {"ang": [2.05, 2.06, 2.22, 2.28], "bond_index_ICOBI": [0.68, 0.65, 0.38, 0.33]}}, "height_of_its_lowest_C_over_the_outermost_Ru_ang": 1.83, "its_most_changed_bonds_free_and_adsorbed_ang": {"C–C": [[1.205, 1.379], [1.453, 1.514], [1.453, 1.508], [1.532, 1.528]]}, "largest_move_in_the_slab_but_for_H_ang": {"Ru": 0.28}, "shortest_distance_to_its_periodic_images_ang": 5.79}, "parts_of_the_energy_eV": {"straining_the_slab": 1.54, "straining_the_adsorbate": 3.16, "between_its_periodic_images_without_the_slab": 0.01, "joining_the_two_in_those_shapes": -6.08}, "rVV10's_term_within_the_whole_eV": -0.66, "bader_charges_e": {"net_on_the_adsorbate's_atoms": -0.31, "at_its_closest_bonds_before_and_after": {"adsorbate C (which had bonds to 2 C)": [-0.21, -0.25], "surface Ru (which had 3 H among its neighbours)": [0.21, 0.31]}}, "dipole_of_the_free_adsorbate_debye": 0.13, "work_function_clean_and_covered_eV": [5.08, 4.26], "d_band_centre_of_the_clean_site_from_the_fermi_level_eV": {"Ru": -1.82}, "other_relaxed_structures": [{"binding": "2 of its C are each bonded to 2 Ru of the surface. Within the slab 1 Ru–H bond opened and 1 Ru–H bond formed.", "closest_bonds": ["adsorbate C (which had bonds to 2 C) to surface Ru (which had 3 H among its neighbours), 2.07 Å", "adsorbate C (which had bonds to 2 C) to surface Ru (which had 3 H among its neighbours), 2.08 Å"], "energy_from_the_same_zero_eV": -1.2}, {"binding": "No atom of it is within bonding distance of the surface, and it has no ordinary hydrogen bond.", "energy_from_the_same_zero_eV": -0.63}], "structure": {"about": "In Å, from the slab's nearest atom, with z along the outward normal.", "cell_ang": [[10.788, 0.0, 0.0], [-5.394, 9.343, 0.0], [0.0, 0.0, 31.0]], "adsorbate": ["C 0.48 -2.40 3.46", "C 0.16 -0.97 3.02", "C -0.67 -0.82 1.76", "C -2.04 -0.90 1.73", "C -2.89 -1.19 2.95", "C -3.34 0.11 3.62", "H -0.42 -3.03 3.48", "H 0.91 -2.38 4.46", "H 1.19 -2.86 2.79", "H 1.09 -0.41 2.91", "H -0.41 -0.47 3.81", "H -3.77 -1.78 2.68", "H -2.31 -1.79 3.65", "H -2.49 0.75 3.85", "H -3.86 -0.12 4.56", "H -4.01 0.67 2.98"], "nearest_atoms_of_the_slab": ["Ru 0.00 0.00 0.00", "Ru -2.71 -0.01 -0.01", "H 1.45 -0.74 0.83", "H -4.14 -0.71 0.83", "Ru -1.35 -2.29 0.15", "H -0.03 -3.20 0.94", "H 2.72 -3.13 0.91", "H -2.67 -3.19 0.95", "H -2.72 1.56 0.93", "H 0.01 1.56 0.94", "H -5.41 1.57 0.90", "H -5.41 -3.12 0.92", "H -1.35 -0.81 -1.03", "Ru -4.09 -2.38 -0.14", "Ru 1.39 -2.37 -0.14", "H 1.35 -5.45 0.91", "H 2.70 1.56 0.91", "Ru 2.72 0.02 -0.16", "Ru -5.43 0.02 -0.15", "Ru -4.05 2.34 -0.13", "H 4.04 -0.77 0.90", "Ru 0.00 -4.68 -0.14", "H -1.34 -5.46 0.89", "Ru -1.35 2.36 -0.12", "Ru 2.70 -4.67 -0.14"]}}, "as_the_other_functionals_relaxed_it": {"rev-vdW-DF2": {"lattice_longer_by_percent": 0.5, "bond_from_its_C_to_Ru_ang": 2.06}, "vdW-DF2": {"lattice_longer_by_percent": 3.6, "binding": "2 of its C are each bonded to 2 Ru of the surface.", "bond_from_its_C_to_Ru_ang": 2.1}}, "orbital_levels_from_the_vacuum_eV": {"about": "An empty level within 1.2 eV of the vacuum is left out.", "r²SCAN+rVV10": {"free_adsorbate": {"highest_filled": -6.05}}}, "runs_below": "They are those on the slab with its adsorbate, and any that ran out of memory. The references' had like inputs, and are left out with their warnings. The first steps were stopped after six on purpose, which the DFT code can call a failure.", "run_times": ["run in the DFT code that needed more memory, 2 runs: 30 to 516 s each on 8 vCPUs (AMD EPYC).", "relaxations with a learned potential, and not DFT (96 atoms): 32 s on one shared H100.", "search for poses with the learned potential PET-MAD-S 1.6.0 and D3 (96 atoms): 1,061 s on 16 vCPUs (AMD EPYC).", "r²SCAN+rVV10 first steps from several poses in the DFT code, 4 runs (96 atoms): 210 to 853 s each on 8 vCPUs (AMD EPYC).", "r²SCAN+rVV10 relaxation, 4 runs (96 atoms): 121 to 516 s each on 8 vCPUs (AMD EPYC).", "r²SCAN+rVV10 single point (96 atoms): 420 s on 16 vCPUs (AMD EPYC).", "r²SCAN+rVV10 single point, 3 runs (96 atoms): 350 to 415 s each on 8 vCPUs (AMD EPYC).", "rev-vdW-DF2 relaxation, 2 runs (96 atoms): 269 to 279 s each on 8 vCPUs (AMD EPYC).", "rev-vdW-DF2 single point, 2 runs (96 atoms): 108 to 172 s each on 8 vCPUs (AMD EPYC).", "vdW-DF2 relaxation, 2 runs (96 atoms): 503 to 1,331 s each on 8 vCPUs (Intel Xeon).", "vdW-DF2 single point, 2 runs (96 atoms): 62 to 106 s each on 16 vCPUs (AMD EPYC, Intel Xeon)."]}